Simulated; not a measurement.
{"formula": "La2NbRh4As3", "space_group": "P-4m2", "property": "optical response and colour of a metal", "method": {"name": "r²SCAN", "program": "dft", "known_error": "In our tests on 21 metals, its reflectance near 633 nm missed the measured one by 4 percentage points in the median, but by 19 to 28 in copper, TiN and AuAl₂, and in an earlier test by 38 in VN."}, "notes": ["The spectrum is that of independent particles, without local fields or spin–orbit coupling. The free electrons' damping isn't calculated, but taken as 0.1 eV. The transitions between bands are smeared by 0.1 eV, and their lifetimes, which would smooth peaks and dips, are left out.", "A reflectance is a flat surface's at normal incidence, and the colour is that of its mirror reflection in daylight. They and ε are means over polarisations. The film is free-standing and has that mean ε, and the sunlight is AM1.5G. The sphere is far smaller than the wavelength, and a value for a range is a mean over photon energy.", "r²SCAN misplaces the f levels of La, so the transitions from or to them are unreliable.", "The lowest plasmon is taken as the first energy at which ε₁ rises through zero with an ε₂ under 2, or under 5 if that zero is sharp. The strongest peak of energy loss can lie far higher. Over 8 eV ε₁ often grazes zero, so the plasmon can be many eV wide, and another zero could have counted. Its energy hasn't been tested against measurement."], "values": {"unscreened_plasma_energy_of_free_electrons_eV": 1.7, "least_unscreened_plasma_energy_over_polarisations_eV": 1.55, "polarisation_of_plasmon_and_onset": "across c", "lowest_plasmon_eV": 14.98, "interband_onset_eV": null, "reflectance_percent": {"450 nm": 49, "550 nm": 48, "633 nm": 48, "650 nm": 48}, "permittivity_at_633_nm": {"ε1": 9.1, "ε2": 18}, "interband_ε2": {"0.5 eV": 39, "0.75 eV": 29, "1 eV": 19, "1.25 eV": 20, "1.5 eV": 16, "2 eV": 17, "3 eV": 17, "5 eV": 10}, "colour_CIELAB": {"L*": 74, "a*": 0, "b*": -1, "C*": 1}, "sunlight_absorbed_by_an_opaque_piece_percent": 51, "daylight_through_a_10_nm_film_percent": 24, "width_of_hyperbolic_range_eV": 0.0, "absorption_of_a_small_sphere_in_water_um2_per_um3": {"400 to 700 nm": 11, "700 to 1350 nm": 4.4}, "mean_interband_ε2_from_800_to_2500_nm": 23}, "structure": {"cell": {"a": 4.21, "c": 10.602}, "sites": [["La", "2g", 0, 0.5, 0.2587], ["Nb", "1a", 0, 0, 0], ["Rh", "1c", 0.5, 0.5, 0.5], ["Rh", "1d", 0, 0, 0.5], ["Rh", "2g", 0, 0.5, 0.867], ["As", "1b", 0.5, 0.5, 0], ["As", "2g", 0, 0.5, 0.6343]], "relaxed_in": "r²SCAN", "starting_structure": "a calculated one from the Alexandria database"}, "ground_state": {"method": "r²SCAN", "program": "dft", "energy_above_hull_meV_per_atom": 93, "magnetic_order": "none"}, "notes_on_the_results": {"notes": ["The free electrons' plasma energy is 1.70 eV (1.8 across c and 1.5 along c). The plasmon is given for light polarised across c, where the crystal conducts best. That polarisation's ε₁ first rises through zero at 0.14 eV, but with an ε₂ of 128 that is too damped to count as a plasmon. The lowest zero that is sharp, or has little loss, is the plasmon at 14.98 eV.", "For light polarised across c, the ε₂ of the transitions between bands is already over 1 at 0.3 eV, the lowest energy that is looked at, so no onset is given. A clear window, in which it stays under 1 just above the plasmon, is looked for only where the plasmon lies under 5 eV.", "At 633 nm, by axis, ε is 12 + 15i across c and 3.1 + 24i along c. Depending on the polarisation, it reflects 44% across c and 54% along c, a contrast of 10 points.", "The absorption of a small sphere of it in water has no strong, clear peak between 0.5 and 5 eV, but rises to 48 μm² per μm³ by 5 eV. The sphere's plasmon needs ε₁ near −3.5 and a small ε₂.", "From 5.36 eV to 5.85 eV, ε₁ is negative for one polarisation and positive for another, and that is the widest of several such stretches. But to count as hyperbolic it has to be larger in size than ε₂ in both, and no such range is 0.05 eV wide. Within that stretch it comes nearest at 5.52 eV, where ε is 0.71 + 8.2i across c and −2.1 + 9.3i along c."]}, "run_times": {"this_property": ["r²SCAN single point with independent-particle optics (10 atoms, 300 k-points, 75-point k-mesh for the optics, 179 bands, k·p interpolation between the k-points): 1.9 min on 4 vCPUs (Intel Xeon)."]}}